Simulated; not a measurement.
{"formula": "Zr4GeC2S", "space_group": "P-6m2", "property": "relaxed structure and formation energy", "method": {"name": "r²SCAN", "program": "dft", "known_error": "On alloys and other crystals with few anions or none in our tests, it missed measured formation enthalpies by 0.05 eV per atom and volumes by 1.5% on average. Its competing phases and elements may have used any of our builds. Put on one zero, their energies agreed within 0.13 meV per atom in nine of ten, but about one magnetic run in fifty ended in another state."}, "notes": ["A learned potential took the relaxation's first steps, and DFT finished it. No distortion of lower symmetry was looked for, except any that an order of spins or orbitals brings, so the crystal may be unstable against one.", "The hull is built from a list of measured and predicted phases of these elements, in the same method. Most of those were relaxed by a learned potential and then loosely by DFT, which in a few left the potential's cell as it was.", "In our tests the cohesive energies of 22 transition metals missed by 0.4 eV per atom on average, and a compound carries its elements' errors in proportion.", "The states at the Fermi level are averaged over about 0.1 eV.", "A label such as Zr1 counts that element's sites, in the structure's order.", "Our list of phases has no other structure of this formula, so none was compared."], "structure": {"cell": {"a": 3.383, "c": 12.962}, "sites": [["Zr", "2g", 0, 0, 0.3586], ["Zr", "2h", "1/3", "2/3", 0.1658], ["Ge", "1a", 0, 0, 0], ["C", "2i", "2/3", "1/3", 0.262], ["S", "1d", "1/3", "2/3", 0.5]], "relaxed_in": "r²SCAN", "before_relaxation": {"source": "a calculated one from the Open Quantum Materials Database", "space_group": "P-6m2", "cell": {"a": 3.384, "c": 13.046}, "sites": [["Zr", "2g", 0, 0, 0.3594], ["Zr", "2h", "1/3", "2/3", 0.1663], ["Ge", "1a", 0, 0, 0], ["C", "2i", "2/3", "1/3", 0.2618], ["S", "1d", "1/3", "2/3", 0.5]]}}, "values": {"formation_energy_eV_per_atom": -1.218, "energy_above_hull_meV_per_atom": 32, "cohesive_energy_eV_per_atom": 6.82, "band_gap_eV": 0.0, "states_at_fermi_level_per_eV_per_atom": 0.4, "unenhanced_sommerfeld_coefficient_mJ_per_K2_per_mol_of_atoms": 0.94, "density_g_per_cm3": 6.38, "volume_Å3_per_atom": 16.06, "magnetic_order": "none", "dimensions_of_bonding": 3, "is_polar": false, "nearest_neighbours_Å": {"Zr–C": 2.32, "Zr–S": 2.68, "Zr–Ge": 2.9}, "neighbours": {"Zr1": "3 C at 2.32 Å, 3 S at 2.68 Å and 10 Zr (3 at 3.17, 6 at 3.38 and 1 at 3.67 Å) [ZrC₃S₃ octahedron, angles 78 to 94°]", "Zr2": "3 C at 2.32 Å, 3 Ge at 2.90 Å and 9 Zr (3 at 3.17 and 6 at 3.38 Å)", "Ge": "6 Zr at 2.90 Å [distorted trigonal prism]", "C": "6 Zr at 2.32 Å", "S": "6 Zr at 2.68 Å"}, "shortest_distances_of_other_pairs_Å": {"Ge–Ge": 3.38}, "lowest_mixture_of_other_formulas": [{"formula": "Zr3C2S", "space_group": "P6_3/mmc", "share_of_atoms": 0.75, "formation_energy_eV_per_atom": -1.376, "structure_is_from": "OQMD"}, {"formula": "ZrGe", "space_group": "Pnma", "share_of_atoms": 0.25, "formation_energy_eV_per_atom": -0.875, "structure_is_from": "the Materials Project"}], "energy_above_that_mixture_meV_per_atom": 32}, "notes_on_the_results": {"notes": ["Through its 3 C and 3 S, Zr1 shares a face with 1 Zr, edges with 9 Zr, and corners with 9 Zr (Zr–C/S–Zr 137 to 180°). Through its 3 C, Zr2 shares edges with 3 Zr, and corners with 9 Zr (Zr–C–Zr 94 to 180°). That count leaves out Ge.", "The formation energy is relative to ω-Zr (lower in r²SCAN than its usual form), diamond Ge, graphite and orthorhombic S₈.", "No lower state came from starting with parallel spins."]}, "run_times": {"relaxation_and_ground_state": ["The learned potential PET-MAD, first guess at the structure, which DFT may not use (8 atoms): 12 s on 4 vCPUs (Intel Xeon).", "r²SCAN single point, 5 runs (8 atoms): from 13 s (363 k-points, light settings) to 33 s (900 k-points) on 4 vCPUs (Intel Xeon), summing to 1.7 min.", "r²SCAN relaxation (8 atoms, 363 k-points, 5 steps): 18 s on 4 vCPUs (Intel Xeon).", "r²SCAN single point with band energies (8 atoms, 432 k-points, bands at 144 k-points): 33 s on 4 vCPUs (Intel Xeon).", "Together these used 11 vCPU-minutes."]}}